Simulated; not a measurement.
{"formula": "Zn3P2", "space_group": "P4_2/nmc", "property": "sound speeds, the Debye temperature, and rough estimates of the thermal conductivity", "method": {"name": "Christoffel's equation for sound, starting from the crystal as relaxed in PBE+D3", "program": "dft", "in_general": "The elastic constants, from strained cells in the ground state's own method, give the speeds and the Debye temperature. Cahill's model gives the conductivity of a glass, and Slack's formula a rough one for the crystal, with no scattering calculated and the anharmonicity guessed from Poisson's ratio. In our test on 51 measured crystals, with r²SCAN's elastic constants, Slack's was typically off by a factor of 2.6, either way. The ground state's own program gives the stresses. Our own scripts fit the elastic constants to them, and apply the published formulas."}, "caution": "Some of these results are doubtful; see the notes after them.", "structure": {"origin_choice": 2, "cell": {"a": 7.99, "c": 11.26}, "sites": [["Zn", "8g", 0.25, 0.0309, 0.1348], ["Zn", "8g", 0.25, 0.5031, 0.3955], ["Zn", "8g", 0.25, 0.5302, 0.8587], ["P", "4c", 0.75, 0.25, 0.0029], ["P", "4d", 0.25, 0.25, 0.4958], ["P", "8f", 0.0028, 0.9972, 0.25]], "relaxed_in": "PBE+D3", "starting_structure": "a measured one from the Crystallography Open Database"}, "values": {"longitudinal_sound_speed_of_a_polycrystal_in_km/s": null, "shear_sound_speed_of_a_polycrystal_in_km/s": null, "Debye_mean_of_the_sound_speeds_in_km/s": null, "highest_sound_speed_in_any_direction_in_km/s": null, "lowest_sound_speed_in_any_direction_in_km/s": null, "acoustic_impedance_of_a_polycrystal_in_MRayl": null, "Debye_temperature_from_the_elastic_constants_in_K": null, "least_lattice_thermal_conductivity_at_300_K_by_Cahill's_model_in_W/(m_K)": null, "lattice_thermal_conductivity_at_300_K_by_Slack's_formula_in_W/(m_K)": null}, "notes_on_the_results": {"notes": ["Sound, from the elastic constants by the DFT code's PBE+D3: there are no speeds to give.", "Stiffness: a strain of about 1% moves atoms by up to 0.17 Å, too far for the stresses to be taken as linear in it, so there are no reliable elastic constants. The crystal is very soft along that motion, or unstable. Atoms of the site P1 move furthest, one of them roughly along a, under the strain ε₂ = −1%, ε₅ = +1.5% (x along a and y in the plane of a and b).", "A linear fit to the stresses all the same gives, in GPa, C₁₁ = 134, C₁₂ = 32.6, C₁₃ = 54.5, C₃₃ = 109, C₄₄ = 34.5, C₆₆ = 27.3 (atoms relaxed under strains of about 1%, x along a and y in the plane of a and b). Hill's mean of those gives a bulk modulus of 73.3 GPa and a shear modulus of 34.1 GPa. These numbers may be far off, and don't count as results."]}, "run_times": {"this_calculation": ["PBE+D3 relaxation in a fixed cell for the elastic constants, 4 runs (40 atoms, 486 k-points): from 5.0 min (5 steps) to 16 min (13 steps) on 16 vCPUs, summing to 45 min."]}}